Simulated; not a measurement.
{"formula": "TiO2", "space_group": "I4_1/amd", "property": "a calculation that gave no result", "of": {"calculation": "a search for hops in a learned potential", "settings": {"ion": "O", "by": "interstitial"}}, "method": {"name": "a search for hops in a learned potential, for the crystal as relaxed in r²SCAN", "program": "UPET 0.3.1, and the DFT code"}, "notes": ["The remaining notes are on the crystal's structure and ground state.", "The gap in r²SCAN is typically 20 to 30% too narrow, by our tests."], "structure": {"origin_choice": 2, "cell": {"a": 3.778, "c": 9.584}, "sites": [["Ti", "4a", 0, 0.75, 0.125], ["O", "8e", 0, 0.25, 0.0823]], "relaxed_in": "r²SCAN", "starting_structure": "a measured one from the Crystallography Open Database"}, "ground_state": {"method": "r²SCAN", "program": "dft", "energy_above_hull_meV_per_atom": 0, "magnetic_order": "none"}, "notes_on_the_results": {"notes": ["No barrier is given for interstitial O, since the search in the learned potential failed to reach the saddle of a hop that may decide the barrier, and a second search, in PET-OMat, gave no sound path either. So DFT had no sound path to calculate. The search ran in the learned potential PET-MAD, in a supercell of 54 atoms that repeats every 9.3 Å, with the crystal's lattice held. The interstitial and its saddles were then relaxed again in a cell of 324 atoms (16.0 Å), whose energies are given. The potential has no notion of charge. The interstitial is at (0.19, 0.25, 0.08), with 3 Ti at 2.10 to 2.13 Å and 1 O at 1.47 Å. Energies are counted from the interstitial's lowest form. The lowest hops are one of 2.37 Å, with its saddle at 1.53 eV in the smaller cell; one of 3.04 Å along a, at 2.06 eV. A saddle that is given only for the smaller cell couldn't be followed into the larger. Of 20 candidate hops, 2 were followed to a saddle. As the potential relaxes them, without DFT, the hops that it followed to a saddle cross the crystal in the ab plane at 1.53 eV, which is at best an upper limit. That figure doesn't count as a value. Halfway along, and roughly relaxed by the potential in the smaller cell, one hop whose saddle wasn't reached lies at 0.16 eV. The search broke down there, so that is no result. Every barrier, place, length and energy here, but the perfect crystal's, comes from structures that the learned potential relaxed and DFT didn't. Fixed settings of the search for hops, unless a run says otherwise: BFGS relaxes the defect's forms to 0.015 eV/Å or for 150 steps, whichever comes first. A band starts with 5 to 9 images between its ends, and has springs of 1 eV/Å² and the improved tangent. FIRE moves it to 0.3 eV/Å or for 25 steps, and then, with its top image climbing and looser limits for the others, to 0.04 eV/Å or for 80 steps. A band that passes a resting place is split there. A top image that hasn't settled is then moved on its own, by BFGS. A hop is given up if its ends relax to other places, if over 0.12 eV/Å is left on its top image, or if an atom jumps over 2.2 Å between images. In a larger cell BFGS relaxes each form and saddle to 0.01 eV/Å or for 110 steps, with a saddle kept from moving along its band. Any band still running 120 minutes into the search is stopped, and so is any relaxation at 180 minutes. Within one search, any second potential only recalculates the energies, with no atom moved, and its figures aren't given here."]}, "run_times": {"this_calculation": ["The learned potential PET-MAD, relaxations and nudged elastic bands for an interstitial's hops (55 atoms, at least 2 paths, minima and saddles relaxed again with 325 atoms): 23 min on 16 vCPUs (Intel Xeon).", "The learned potential PET-OMat, relaxations and nudged elastic bands for an interstitial's hops (55 atoms, at least 4 paths, minima and saddles relaxed again with 325 atoms): 30 min on 16 vCPUs (AMD EPYC).", "Together these used 14 vCPU-hours."]}}